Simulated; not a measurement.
{"formula": "MnP2S6", "space_group": "C2/c", "property": "refractive index and optical absorption", "method": {"name": "r²SCAN by independent particles, moved to HSE06's gap, without excitons, local fields, phonons or spin–orbit coupling", "program": "dft", "known_error": "We have no test on magnets, and in our tests on 54 other crystals with direct gaps over 1.2 eV, it missed the refractive index measured below the gap by 3% on average."}, "notes": ["In a magnet one shift for all transitions is crude, and those within an ion's own shell, which colour many such crystals, are missing.", "The onsets share the error of HSE06's gap. In our tests on eight chalcogenides of divalent manganese, HSE06 missed the measured gap by 0.3 eV on average, and was about 1 eV too narrow in the one oxide.", "Coordinates of k are in the reciprocal axes of the conventional cell.", "The remaining notes are on the crystal's structure and ground state.", "r²SCAN can choose the wrong magnetic order, or give one to a crystal that really has none."], "caution": "The crystal's structure or ground state is in some doubt; see the notes after the results.", "structure": {"cell": {"a": 12.748, "b": 12.557, "c": 5.707, "beta": 116.45}, "sites": [["Mn", "4e", 0, 0.2166, 0.25], ["P", "8f", 0.2199, 0.4163, 0.6491], ["S", "8f", 0.1087, 0.0848, 0.1243], ["S", "8f", 0.1328, 0.2867, 0.6692], ["S", "8f", 0.1524, 0.4402, 0.2389]], "relaxed_in": "r²SCAN", "starting_structure": "a calculated one from the Alexandria database"}, "values": {"refractive_index_at_long_wavelengths": 2.39, "electronic_permittivity": 5.71, "refractive_index_at_589_nm": 2.53, "refractive_index_at_589_nm_by_polarisation": {"at 24° from c": 2.46, "along b": 2.55, "at 51° from a": 2.59}, "birefringence_at_long_wavelengths": 0.117, "birefringence_at_589_nm": 0.131, "abbe_number": 12, "onset_of_direct_absorption_at_1_per_μm_eV": 3.18, "onset_above_band_gap_eV": 0.16, "onset_of_direct_absorption_at_10_per_μm_eV": 3.36, "direct_absorption_at_589_nm_per_μm": 0, "efficiency_of_an_ideal_solar_cell_0.5_μm_thick_by_direct_absorption_percent": 3.0}, "ground_state": {"method": "r²SCAN", "program": "dft", "energy_above_hull_meV_per_atom": 63, "magnetic_order": "antiferromagnetic"}, "notes_on_the_results": {"notes": ["Every transition is moved up by 0.86 eV, which makes the least direct gap 3.03 eV, as in HSE06. That is also its band gap, to within 0.02 eV.", "The transition across r²SCAN's least direct gap, at the zone-boundary point k = (0, 1, 0), is weak: its Kane energy 2|p|²/m is 0.05 eV, as a mean over polarisations. The first transition at that point whose mean Kane energy is 1 eV or more lies 1.23 eV higher.", "The polarisations' onsets lie close together: their spread, from where one reaches 1 per μm to where all do, is 0.07 eV.", "Up to 10 eV, the mean ε₂, smoothed by 0.1 eV, has peaks of 7.7 at 5.3 eV and 6.5 at 9.3 eV.", "Sunlight (AM1.5G) offers 1.8 mA/cm² above the band gap of 3.01 eV, of which a film 500 nm thick on a mirror, with no reflection at its front, absorbs 1.2. With only the radiative loss of a perfect absorber with that gap, a film's efficiency would be 3.0%.", "The remaining notes are on the crystal's structure and ground state.", "Another structure of this formula, one from Alexandria in space group C2, lies 13 meV per atom below the crystal.", "Without a U, the gap in r²SCAN of a compound with moments on an open d shell can be several times too narrow."]}, "run_times": {"this_property": ["HSE06 single point with band energies (18 atoms, 18 k-points, bands at 5 k-points, spin-polarised): 32 s on 16 vCPUs (AMD EPYC).", "r²SCAN single point with independent-particle optics (18 atoms, 90 k-points, 148 bands, k·p interpolation between the k-points, spin-polarised): 1.8 min on 16 vCPUs (Intel Xeon).", "r²SCAN single point with independent-particle optics (18 atoms, 90 k-points, 1 k-point for the optics, 41 empty bands, spin-polarised): 56 s on 16 vCPUs (AMD EPYC).", "Together these used 53 vCPU-minutes."]}}